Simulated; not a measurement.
{"series": "HfO2 with n Ca on cation sites and n W on cation sites, in a cell of 32 formula units, stress-free", "what_changes": "the number n", "about": "These values are gathered from the members' own records, and the series may have further members that aren't given here. A pair of members is compared in the methods that have both. The methods disagree on it if two put it in opposite orders, each by more than any stated margin, and it's otherwise too close to tell if one is within that margin. Signs are counted likewise. A percentage is null where the mean size is within the margin. Agreement between methods doesn't show that they're right.", "quantities": [{"quantity": "the monoclinic (P2₁/c) phase's energy over the polar phase's, in meV per formula unit", "methods_and_checks": ["DFT, from structures that the learned potential PET-MAD proposed. Each semilocal functional has its own relaxations, and any other method is a single point on those of r²SCAN+rVV10. The nearest checks against measurements follow, for r²SCAN+rVV10. The tetragonal phase's energy over the monoclinic's at 0 K, against the heats of that change in hot HfO2 and ZrO2: 28% too high on 2 values (mark 30%); the change is 98% off. This missed our marks. Whether the dopants with which one lab found a high remanent polarisation (Y, La, Sr, Ba, Nd, Sm and Er) favour polar over monoclinic HfO2, at 6.25%, more than those with a low one (Al, Ga, In, Mg, Co and Ni): 42 of 42 pairs go the right way. This met our marks. The order within either group wasn't tested. Which way HfO2's phases move with more Y, Sr, Ba, Mg or Ce, against experiment: 5 of 6 go the right way. This met our marks. The wrong one is Mg's."], "members": [{"member": "n = 0 (Hf32O64)", "r²SCAN+rVV10": -44.2, "r²SCAN": -61.7, "PBEsol": -60.8, "LDA": -49.6, "HSE06": -69.3, "RPA@r²SCAN": -45.1}, {"member": "n = 1 (Hf30CaWO64)", "r²SCAN+rVV10": -38.6, "r²SCAN": -54.8, "PBEsol": -55.0, "LDA": -44.6, "HSE06": -61.9}, {"member": "n = 2 (Hf28Ca2W2O64)", "r²SCAN+rVV10": -32.3, "r²SCAN": -48.4, "PBEsol": -49.0, "LDA": -38.3, "HSE06": -55.8}], "agreement": {"margin": 2.0, "all methods": {"on_each_member's_sign": {"agree": 3, "disagree": 0}, "on_each_pair's_order": {"agree": 3, "disagree": 0}}, "r²SCAN against r²SCAN+rVV10": {"on_each_member's_sign": {"agree": 3, "disagree": 0}, "on_each_pair's_order": {"agree": 3, "disagree": 0}, "mean_difference": -16.6, "mean_absolute_difference_as_percent_of_the_mean_size": 43.3, "mean_absolute_difference_in_changes_between_members_as_percent_of_their_mean_size": 11.8}, "PBEsol against r²SCAN+rVV10": {"on_each_member's_sign": {"agree": 3, "disagree": 0}, "on_each_pair's_order": {"agree": 3, "disagree": 0}, "mean_difference": -16.6, "mean_absolute_difference_as_percent_of_the_mean_size": 43.2, "mean_absolute_difference_in_changes_between_members_as_percent_of_their_mean_size": 2.5}, "LDA against r²SCAN+rVV10": {"on_each_member's_sign": {"agree": 3, "disagree": 0}, "on_each_pair's_order": {"agree": 3, "disagree": 0}, "mean_difference": -5.8, "mean_absolute_difference_as_percent_of_the_mean_size": 15.1, "mean_absolute_difference_in_changes_between_members_as_percent_of_their_mean_size": 5.0}, "HSE06 against r²SCAN+rVV10": {"on_each_member's_sign": {"agree": 3, "disagree": 0}, "on_each_pair's_order": {"agree": 3, "disagree": 0}, "mean_difference": -24.0, "mean_absolute_difference_as_percent_of_the_mean_size": 62.5, "mean_absolute_difference_in_changes_between_members_as_percent_of_their_mean_size": 15.1}}}, {"quantity": "the tetragonal (P4₂/nmc) phase's energy over the polar phase's, in meV per formula unit", "methods_and_checks": ["DFT, from structures that the learned potential PET-MAD proposed. Each semilocal functional has its own relaxations, and any other method is a single point on those of r²SCAN+rVV10. The nearest checks against measurements follow, for r²SCAN+rVV10. The tetragonal phase's energy over the monoclinic's at 0 K, against the heats of that change in hot HfO2 and ZrO2: 28% too high on 2 values (mark 30%); the change is 98% off. This missed our marks. Whether the dopants with which one lab found a high remanent polarisation (Y, La, Sr, Ba, Nd, Sm and Er) favour polar over monoclinic HfO2, at 6.25%, more than those with a low one (Al, Ga, In, Mg, Co and Ni): 42 of 42 pairs go the right way. This met our marks. The order within either group wasn't tested. Which way HfO2's phases move with more Y, Sr, Ba, Mg or Ce, against experiment: 5 of 6 go the right way. This met our marks. The wrong one is Mg's."], "members": [{"member": "n = 0 (Hf32O64)", "r²SCAN+rVV10": 81.3, "r²SCAN": 82.7, "PBEsol": 75.3, "LDA": 68.3, "HSE06": 77.2, "RPA@r²SCAN": 74.4}, {"member": "n = 1 (Hf30CaWO64)", "note": "Its own record lists a doubt. In r²SCAN, the tetragonal phase relaxed to a structure nearer to the polar phase.", "r²SCAN+rVV10": 55.5, "PBEsol": 51.7, "LDA": 47.3, "HSE06": 50.0}, {"member": "n = 2 (Hf28Ca2W2O64)", "note": "Its own record lists a doubt. The cell that is listed as tetragonal is so only on average. It has distorted with the cell's own period, and only 57% of the Hf and Zr that could have eight bonds keep them. An undistorted tetragonal phase would lie higher.", "r²SCAN+rVV10": 23.5, "r²SCAN": 17.4, "PBEsol": 23.7, "LDA": 19.9, "HSE06": 10.7}], "agreement": {"margin": 2.0, "all methods": {"on_each_member's_sign": {"agree": 3, "disagree": 0}, "on_each_pair's_order": {"agree": 3, "disagree": 0}}, "PBEsol against r²SCAN+rVV10": {"on_each_member's_sign": {"agree": 3, "disagree": 0}, "on_each_pair's_order": {"agree": 3, "disagree": 0}, "mean_difference": -3.2, "mean_absolute_difference_as_percent_of_the_mean_size": 6.2, "mean_absolute_difference_in_changes_between_members_as_percent_of_their_mean_size": 10.7}, "LDA against r²SCAN+rVV10": {"on_each_member's_sign": {"agree": 3, "disagree": 0}, "on_each_pair's_order": {"agree": 3, "disagree": 0}, "mean_difference": -8.27, "mean_absolute_difference_as_percent_of_the_mean_size": 15.5, "mean_absolute_difference_in_changes_between_members_as_percent_of_their_mean_size": 16.3}, "HSE06 against r²SCAN+rVV10": {"on_each_member's_sign": {"agree": 3, "disagree": 0}, "on_each_pair's_order": {"agree": 3, "disagree": 0}, "mean_difference": -7.47, "mean_absolute_difference_as_percent_of_the_mean_size": 14.0, "mean_absolute_difference_in_changes_between_members_as_percent_of_their_mean_size": 15.1}, "r²SCAN against r²SCAN+rVV10": {"on_each_member's_sign": {"agree": 2, "disagree": 0}, "on_each_pair's_order": {"agree": 1, "disagree": 0}, "mean_difference": -2.35, "mean_absolute_difference_as_percent_of_the_mean_size": 7.2, "mean_absolute_difference_in_changes_between_members_as_percent_of_their_mean_size": 13.0}}}, {"quantity": "the polar phase's gap, in eV", "methods_and_checks": ["DFT, from structures that the learned potential PET-MAD proposed. Each semilocal functional has its own relaxations, and any other method is a single point on those of r²SCAN+rVV10. The gap counts a defect's level. The nearest checks against measurements follow. The HSE06 gap, against a film of Hf0.5Zr0.5O2: 6% too high on 1 value (mark 10%). This met our marks."], "members": [{"member": "n = 0 (Hf32O64)", "r²SCAN+rVV10": 4.98, "r²SCAN": 4.98, "PBEsol": 4.38, "LDA": 4.37, "HSE06": 6.14, "G₀W₀@r²SCAN": 6.47}, {"member": "n = 1 (Hf30CaWO64)", "r²SCAN+rVV10": 2.78, "r²SCAN": 2.81, "PBEsol": 2.43, "LDA": 2.4, "HSE06": 3.82}, {"member": "n = 2 (Hf28Ca2W2O64)", "r²SCAN+rVV10": 2.88, "r²SCAN": 2.92, "PBEsol": 2.53, "LDA": 2.5, "HSE06": 3.94}], "agreement": {"margin": 0.03, "all methods": {"on_each_member's_sign": {"agree": 3, "disagree": 0}, "on_each_pair's_order": {"agree": 3, "disagree": 0}}, "r²SCAN against r²SCAN+rVV10": {"on_each_member's_sign": {"agree": 3, "disagree": 0}, "on_each_pair's_order": {"agree": 3, "disagree": 0}, "mean_difference": 0.0233, "mean_absolute_difference_as_percent_of_the_mean_size": 0.7, "mean_absolute_difference_in_changes_between_members_as_percent_of_their_mean_size": 1.8}, "PBEsol against r²SCAN+rVV10": {"on_each_member's_sign": {"agree": 3, "disagree": 0}, "on_each_pair's_order": {"agree": 3, "disagree": 0}, "mean_difference": -0.433, "mean_absolute_difference_as_percent_of_the_mean_size": 12.2, "mean_absolute_difference_in_changes_between_members_as_percent_of_their_mean_size": 11.4}, "LDA against r²SCAN+rVV10": {"on_each_member's_sign": {"agree": 3, "disagree": 0}, "on_each_pair's_order": {"agree": 3, "disagree": 0}, "mean_difference": -0.457, "mean_absolute_difference_as_percent_of_the_mean_size": 12.9, "mean_absolute_difference_in_changes_between_members_as_percent_of_their_mean_size": 10.5}, "HSE06 against r²SCAN+rVV10": {"on_each_member's_sign": {"agree": 3, "disagree": 0}, "on_each_pair's_order": {"agree": 3, "disagree": 0}, "mean_difference": 1.09, "mean_absolute_difference_as_percent_of_the_mean_size": 30.6, "mean_absolute_difference_in_changes_between_members_as_percent_of_their_mean_size": 5.5}}}, {"quantity": "the barrier to uniform reversal by the tetragonal structure, in meV per formula unit", "methods_and_checks": ["DFT, from structures that the learned potential PET-MAD proposed. Each semilocal functional has its own relaxations, and any other method is a single point on those of r²SCAN+rVV10. A barrier is its top over the starting state, so it leaves out the larger climb from any lower structure on the way. Barriers have no measured values. The nearest checks against measurements follow, for r²SCAN+rVV10. The steepest slope of a uniform reversal's energy against its polarisation, on the route where it's least, against the coercive fields along c of (111) HfO2 films with Ce, Y or Zr: 7.7 times as large on 5 values (mark 50%). This missed our marks. Films switch by nuclei and moving walls."], "members": [{"member": "n = 0 (Hf32O64)", "r²SCAN+rVV10": 85.6, "r²SCAN": 84.6, "PBEsol": 79.8, "LDA": 78.9, "HSE06": 80.2, "RPA@r²SCAN": 83.9}, {"member": "n = 1 (Hf30CaWO64)", "note": "Its own record lists a doubt. The free path reaches the same state as the route by the tetragonal structure over a lower top whose rows are also in step, so that band's barrier may be only an upper bound. The rest of the free path needn't be uniform, though.", "r²SCAN": 65.8, "PBEsol": 64.0, "LDA": 64.1, "HSE06": 59.9}, {"member": "n = 2 (Hf28Ca2W2O64)", "r²SCAN+rVV10": 48.8, "r²SCAN": 45.1, "PBEsol": 46.5, "HSE06": 40.1}]}, {"quantity": "the barrier to uniform reversal across the cation planes, in meV per formula unit", "methods_and_checks": ["DFT, from structures that the learned potential PET-MAD proposed. Each semilocal functional has its own relaxations, and any other method is a single point on those of r²SCAN+rVV10. A barrier is its top over the starting state, so it leaves out the larger climb from any lower structure on the way. Barriers have no measured values. The nearest checks against measurements follow, for r²SCAN+rVV10. The steepest slope of a uniform reversal's energy against its polarisation, on the route where it's least, against the coercive fields along c of (111) HfO2 films with Ce, Y or Zr: 7.7 times as large on 5 values (mark 50%). This missed our marks. Films switch by nuclei and moving walls."], "members": [{"member": "n = 0 (Hf32O64)", "r²SCAN+rVV10": 167.7, "r²SCAN": 182.0, "PBEsol": 170.5, "LDA": 166.2, "HSE06": 200.1, "RPA@r²SCAN": 180.2}, {"member": "n = 1 (Hf30CaWO64)", "r²SCAN+rVV10": 162.6, "r²SCAN": 175.5, "PBEsol": 162.3, "LDA": 158.7, "HSE06": 191.7}, {"member": "n = 2 (Hf28Ca2W2O64)", "r²SCAN+rVV10": 150.9, "r²SCAN": 162.9, "PBEsol": 152.5, "LDA": 150.2, "HSE06": 178.6}], "agreement": {"margin": 2.0, "all methods": {"on_each_member's_sign": {"agree": 3, "disagree": 0}, "on_each_pair's_order": {"agree": 3, "disagree": 0}}, "r²SCAN against r²SCAN+rVV10": {"on_each_member's_sign": {"agree": 3, "disagree": 0}, "on_each_pair's_order": {"agree": 3, "disagree": 0}, "mean_difference": 13.1, "mean_absolute_difference_as_percent_of_the_mean_size": 8.1, "mean_absolute_difference_in_changes_between_members_as_percent_of_their_mean_size": 13.7}, "PBEsol against r²SCAN+rVV10": {"on_each_member's_sign": {"agree": 3, "disagree": 0}, "on_each_pair's_order": {"agree": 3, "disagree": 0}, "mean_difference": 1.37, "mean_absolute_difference_as_percent_of_the_mean_size": 1.0, "mean_absolute_difference_in_changes_between_members_as_percent_of_their_mean_size": 18.5}, "LDA against r²SCAN+rVV10": {"on_each_member's_sign": {"agree": 3, "disagree": 0}, "on_each_pair's_order": {"agree": 3, "disagree": 0}, "mean_difference": -2.03, "mean_absolute_difference_as_percent_of_the_mean_size": 1.3, "mean_absolute_difference_in_changes_between_members_as_percent_of_their_mean_size": 19.0}, "HSE06 against r²SCAN+rVV10": {"on_each_member's_sign": {"agree": 3, "disagree": 0}, "on_each_pair's_order": {"agree": 3, "disagree": 0}, "mean_difference": 29.7, "mean_absolute_difference_as_percent_of_the_mean_size": 18.5, "mean_absolute_difference_in_changes_between_members_as_percent_of_their_mean_size": 28.0}}}, {"quantity": "the barrier on the lowest free path found, in meV per formula unit", "methods_and_checks": ["DFT, from structures that the learned potential PET-MAD proposed. Each semilocal functional has its own relaxations, and any other method is a single point on those of r²SCAN+rVV10. A barrier is its top over the starting state, so it leaves out the larger climb from any lower structure on the way. On a free path the rows of atoms needn't reverse in step, so its barrier depends on the cell's size. The main method is r²SCAN+rVV10. The other methods have only the saddle that is highest in the main one. Barriers have no measured values. The nearest checks against measurements follow, for r²SCAN+rVV10. The steepest slope of a uniform reversal's energy against its polarisation, on the route where it's least, against the coercive fields along c of (111) HfO2 films with Ce, Y or Zr: 7.7 times as large on 5 values (mark 50%). This missed our marks. Films switch by nuclei and moving walls."], "members": [{"member": "n = 0 (Hf32O64)", "r²SCAN+rVV10": 60.9, "r²SCAN": 65.4, "PBEsol": 60.0, "LDA": 59.7}, {"member": "n = 1 (Hf30CaWO64)", "note": "Its rows are in step at its top. Its own record lists a doubt. In LDA no saddle was found near the free path's top, so it has no value there.", "PBEsol": 52.4}, {"member": "n = 2 (Hf28Ca2W2O64)", "note": "Its own record lists a doubt. In r²SCAN no saddle was found near the free path's top, so it has no value there.", "r²SCAN+rVV10": 36.5, "PBEsol": 35.1, "LDA": 37.1, "HSE06": 26.2}]}, {"quantity": "the polarisation that reverses by the tetragonal structure, in μC/cm²", "methods_and_checks": ["DFT, from structures that the learned potential PET-MAD proposed. Each semilocal functional has its own relaxations, and any other method is a single point on those of r²SCAN+rVV10. The nearest checks against measurements follow, for r²SCAN+rVV10. The polarisation by the tetragonal route, against spontaneous ones inferred from Y-doped HfO2 films: 12% off on 3 values (mark 20%). This met our marks. That polarisation, against √3 times the remanent one of (111) HfO2 films with Ce, Y or Zr: 2.1 times as large on 5 values (mark 20%); the changes are 46% off; 2 of 2 go the right way. This missed our marks. A remanent value counts only the part of a film that is polar and switches."], "members": [{"member": "n = 0 (Hf32O64)", "r²SCAN+rVV10": 53.9, "r²SCAN": 52.2, "PBEsol": 54.4, "LDA": 56.9}, {"member": "n = 1 (Hf30CaWO64)", "r²SCAN+rVV10": 53.4, "r²SCAN": 51.1, "PBEsol": 53.7, "LDA": 56.5}, {"member": "n = 2 (Hf28Ca2W2O64)", "r²SCAN+rVV10": 53.3, "r²SCAN": 50.9, "PBEsol": 53.5, "LDA": 56.2}], "agreement": {"margin": 0.3, "all methods": {"on_each_member's_sign": {"agree": 3, "disagree": 0}, "on_each_pair's_order": {"agree": 2, "disagree": 0, "too_close_to_tell": 1}}, "r²SCAN against r²SCAN+rVV10": {"on_each_member's_sign": {"agree": 3, "disagree": 0}, "on_each_pair's_order": {"agree": 2, "disagree": 0, "too_close_to_tell": 1}, "mean_difference": -2.13, "mean_absolute_difference_as_percent_of_the_mean_size": 4.0, "mean_absolute_difference_in_changes_between_members_as_percent_of_their_mean_size": 116.7}, "PBEsol against r²SCAN+rVV10": {"on_each_member's_sign": {"agree": 3, "disagree": 0}, "on_each_pair's_order": {"agree": 2, "disagree": 0, "too_close_to_tell": 1}, "mean_difference": 0.333, "mean_absolute_difference_as_percent_of_the_mean_size": 0.6, "mean_absolute_difference_in_changes_between_members_as_percent_of_their_mean_size": 50.0}, "LDA against r²SCAN+rVV10": {"on_each_member's_sign": {"agree": 3, "disagree": 0}, "on_each_pair's_order": {"agree": 2, "disagree": 0, "too_close_to_tell": 1}, "mean_difference": 3.0, "mean_absolute_difference_as_percent_of_the_mean_size": 5.6, "mean_absolute_difference_in_changes_between_members_as_percent_of_their_mean_size": 33.3}}}, {"quantity": "the polarisation that reverses across the cation planes, in μC/cm²", "methods_and_checks": ["DFT, from structures that the learned potential PET-MAD proposed. Each semilocal functional has its own relaxations, and any other method is a single point on those of r²SCAN+rVV10. The nearest checks against measurements follow, for r²SCAN+rVV10. The polarisation by the tetragonal route, against spontaneous ones inferred from Y-doped HfO2 films: 12% off on 3 values (mark 20%). This met our marks. That polarisation, against √3 times the remanent one of (111) HfO2 films with Ce, Y or Zr: 2.1 times as large on 5 values (mark 20%); the changes are 46% off; 2 of 2 go the right way. This missed our marks. A remanent value counts only the part of a film that is polar and switches."], "members": [{"member": "n = 0 (Hf32O64)", "r²SCAN+rVV10": 68.2, "r²SCAN": 69.3, "PBEsol": 67.7, "LDA": 67.4}, {"member": "n = 1 (Hf30CaWO64)", "r²SCAN+rVV10": 68.4, "r²SCAN": 70.0, "PBEsol": 68.3, "LDA": 67.7}, {"member": "n = 2 (Hf28Ca2W2O64)", "r²SCAN": 69.7, "LDA": 67.6}]}]}